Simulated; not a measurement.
{"material": "amorphous Fe₄₈Co₂₂Si₁₉B₁₁", "nominal_atomic_percent": {"B": 11.0, "Co": 22.0, "Fe": 48.0, "Si": 19.0}, "how_its_cells_were_made": "The learned potential PET-OMat-S 1.0 cooled 4 melts of about 100 atoms (starting temperature 2500 to 3100 K) at 68 to 84 K/ps, with its pressure corrected to DFT's, to 45% of their starting temperature, and then to 300 K in a few ps. VASP, in r²SCAN at one k-point, with collinear spin from a ferromagnetic start, then relaxed each glass's atoms and volume at 0 K. So fast a quench leaves more disorder than a real glass has, and the composition may really crystallise or unmix.", "cell": "Number 4 of 4. One cell's values scatter about the glass's.", "atoms_in_the_cell": {"B": 11, "Co": 23, "Fe": 49, "Si": 19}, "structure": {"method": "A learned potential's quench, relaxed in r²SCAN by VASP.", "cubic_cell_side_angstrom": 10.36, "positions_angstrom": {"B": [[5.46, 5.55, 2.13], [3.75, 2.41, 4.39], [9.3, 1.84, 0.71], [4.55, 2.23, 1.41], [2.77, 2.78, 1.62], [0.53, 6.76, 6.22], [1.23, 9.07, 9.33], [7.97, 0.89, 8.16], [1.77, 2.9, 0.13], [2.33, 9.86, 4.27], [5.74, 7.98, 4.14]], "Co": [[6.95, 9.78, 3.7], [3.98, 3.71, 7.96], [0.77, 9.6, 5.59], [5.41, 1.72, 3.26], [4.1, 6.86, 3.15], [7.73, 7.29, 4.29], [3.91, 7.89, 0.67], [1.91, 2.5, 8.55], [6.06, 4.62, 8.66], [8.7, 0.13, 9.99], [4.9, 9.9, 6.95], [1.17, 5.18, 5.28], [3.68, 3.89, 0.07], [2.82, 0.95, 5.56], [9.58, 10.2, 7.45], [9.75, 2.0, 8.54], [9.65, 2.91, 2.79], [1.61, 4.5, 1.36], [5.34, 7.31, 8.0], [3.13, 1.37, 0.12], [9.22, 0.37, 2.22], [5.14, 3.58, 5.29], [4.5, 9.59, 4.33]], "Fe": [[8.07, 7.63, 0.09], [2.4, 6.16, 7.15], [4.4, 7.37, 5.66], [8.09, 5.2, 9.9], [8.37, 4.14, 7.75], [7.45, 5.95, 1.84], [0.7, 0.76, 9.94], [10.33, 8.84, 0.73], [6.02, 3.88, 0.85], [4.44, 10.06, 9.33], [7.71, 2.64, 9.56], [9.98, 6.03, 0.97], [3.05, 1.02, 2.84], [4.14, 3.93, 2.75], [1.93, 3.15, 3.65], [10.18, 3.63, 10.1], [0.88, 9.38, 2.91], [6.8, 3.64, 3.16], [5.03, 10.31, 1.45], [10.02, 3.32, 5.04], [5.18, 2.24, 9.67], [10.21, 7.23, 4.26], [7.1, 1.63, 1.47], [0.98, 8.16, 7.52], [1.56, 7.17, 2.1], [6.31, 2.3, 7.39], [6.06, 7.86, 2.12], [3.2, 8.23, 8.56], [6.83, 5.8, 6.28], [0.47, 1.12, 4.12], [2.58, 3.3, 6.07], [6.55, 8.29, 6.03], [9.08, 8.0, 6.48], [0.44, 3.92, 7.3], [5.77, 6.15, 0.1], [1.74, 4.79, 9.21], [1.55, 7.08, 9.98], [0.95, 1.71, 1.69], [2.17, 7.53, 4.65], [7.25, 9.18, 8.25], [2.32, 9.61, 0.59], [10.06, 6.09, 8.43], [9.17, 5.61, 6.02], [8.08, 1.59, 4.11], [2.07, 0.03, 7.98], [8.61, 5.17, 3.72], [8.92, 8.0, 2.43], [8.67, 2.01, 6.49], [5.91, 5.7, 4.14]], "Si": [[0.72, 1.53, 6.55], [9.19, 9.5, 4.34], [5.21, 1.21, 5.43], [7.43, 0.07, 6.19], [7.48, 3.71, 5.43], [7.47, 9.59, 1.39], [7.63, 6.77, 8.19], [3.88, 1.49, 7.74], [6.54, 0.5, 9.69], [5.88, 8.43, 10.06], [3.23, 8.88, 2.61], [3.85, 5.89, 9.12], [8.33, 3.81, 1.3], [0.5, 5.08, 3.18], [3.31, 5.24, 4.57], [4.66, 5.33, 6.68], [9.5, 8.49, 8.9], [3.42, 5.78, 1.25], [2.93, 9.05, 6.25]]}}, "density": {"method": "The volume that VASP's r²SCAN gave after the learned potential's quench.", "known_error": "Against 31 measured amorphous metals it was 3% high on average, and its root-mean-square error in a change was 9%.", "g_per_cm3": 7.09}}